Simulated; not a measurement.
{"formula": "CeCr2IO8", "space_group": "Cmmm", "property": "band gap", "method": {"name": "HSE06, without phonons or spin–orbit coupling", "program": "dft", "known_error": "In our tests HSE06 left no gap in two magnets that are measured to have one of about 1 eV or more."}, "notes": ["The calculation keeps the crystal's symmetry, so it could miss a gap that needs orbitals or charges to order, or atoms to pair.", "The remaining notes are on the crystal's structure and ground state.", "r²SCAN leaves the 4f electron of trivalent Ce at the Fermi level, which can make an insulator a metal. A partly filled 4f shell has several states in r²SCAN, and a calculation can end in one that is up to 0.1 eV per atom above the lowest.", "Without a U, r²SCAN can turn an insulating oxide or halide with moments into a metal.", "r²SCAN can give a metal moments that are too large, or that the real one lacks, and can choose the wrong order."], "caution": "The crystal's structure or ground state is in some doubt; see the notes after the results.", "structure": {"cell": {"a": 6.591, "b": 6.571, "c": 6.601}, "sites": [["Ce", "2a", 0, 0, 0], ["Cr", "4l", 0, 0.5, 0.2549], ["I", "2d", 0, 0, 0.5], ["O", "4g", 0.3244, 0, 0], ["O", "4h", 0.308, 0, 0.5], ["O", "8n", 0, 0.2021, 0.2769]], "relaxed_in": "r²SCAN", "starting_structure": "a calculated one from the Alexandria database"}, "values": {"band_gap_eV": 0.0}, "ground_state": {"method": "r²SCAN", "program": "dft", "energy_above_hull_meV_per_atom": 244, "band_gap_eV": 0.0, "band_gap_with_spin_orbit_eV": 0.0, "magnetic_order": "antiferromagnetic", "kind_of_order_is_decided_in_this_method": false}, "notes_on_the_results": {"notes": ["The remaining notes are on the crystal's structure and ground state.", "The magnetic order is undecided, since the lowest states are too close to rank with confidence.", "The ground state's Fermi level lies about 0.6 eV below a gap of about 0.6 eV, with 2 holes between them for every 24 atoms."]}, "run_times": {"this_property": ["HSE06 single point with band energies, 2 runs (24 atoms, 50 k-points, bands at 9 k-points, spin-polarised): 15 to 16 min each on 16 vCPUs.", "PBEsol+U single point, 6 runs (24 atoms, 16 k-points, spin-polarised): 11 to 28 s each on 4 vCPUs, summing to 1.7 min.", "PBEsol+U search for the lowest filling of the orbitals (24 atoms, 16 k-points, spin-polarised, light settings): 58 s on 4 vCPUs (Intel Xeon).", "Together these used 8.2 vCPU-hours."]}}